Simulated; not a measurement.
{"formula": "Pd2Si", "space_group": "P-62m", "property": "sound speeds, the Debye temperature, and rough estimates of the thermal conductivity", "method": {"name": "Christoffel's equation for sound, starting from the crystal as relaxed in r²SCAN", "program": "VASP 6.6.1", "run_in": "r²SCAN", "by_quantity": ["Debye temperature, longitudinal speed of sound, transverse speed of sound: r²SCAN, from the elastic constants"], "in_general": "The elastic constants, from strained cells in the ground state's own method, give the speeds and the Debye temperature. Cahill's model gives the conductivity of a glass, and Slack's formula a rough one for the crystal, with no scattering calculated and the anharmonicity guessed from Poisson's ratio. In our test on 51 measured crystals, with r²SCAN's elastic constants, Slack's was typically off by a factor of 2.6, either way. The ground state's own program gives the stresses. Our own scripts fit the elastic constants to them, and apply the published formulas."}, "values": {"longitudinal_sound_speed_of_a_polycrystal_in_km/s": 5.26, "shear_sound_speed_of_a_polycrystal_in_km/s": 2.36, "Debye_mean_of_the_sound_speeds_in_km/s": 2.58, "highest_sound_speed_in_any_direction_in_km/s": 5.65, "lowest_sound_speed_in_any_direction_in_km/s": 1.78, "acoustic_impedance_of_a_polycrystal_in_MRayl": 49.6, "Debye_temperature_from_the_elastic_constants_in_K": 318, "least_lattice_thermal_conductivity_at_300_K_by_Cahill's_model_in_W/(m_K)": 0.85, "lattice_thermal_conductivity_at_300_K_by_Slack's_formula_in_W/(m_K)": null}, "structure": {"cell": {"a": 6.46, "c": 3.518}, "sites": [["Pd", "3f", 0.3937, 0, 0], ["Pd", "3g", 0.7356, 0, 0.5], ["Si", "1a", 0, 0, 0], ["Si", "2d", "1/3", "2/3", 0.5]], "relaxed_in": "r²SCAN", "starting_structure": "a measured one from the Crystallography Open Database"}, "notes_on_the_results": {"notes": ["Sound, from the elastic constants by VASP's r²SCAN: in a polycrystal 5.26 km/s lengthwise and 2.36 in shear, from a bulk modulus of 191 GPa, a shear modulus of 52.4 GPa and a density of 9.44 g/cm³. Its acoustic impedance is 49.6 MRayl.", "The three waves' speeds in km/s are 5.16, 3.29 and 1.90 along a; 4.67, 3.29 and 3.29 along c. Over all directions they range from 1.78 to 5.65.", "Debye temperature: 318 K, from a mean speed of 2.58 km/s, which is over the single crystal's directions and weights the slowest waves most.", "Cahill's model gives 0.85 W/(m K) at 300 K for the conductivity that its lattice would have as a glass, which is roughly the least that it could have.", "In r²SCAN it is a metal, whose electrons carry and scatter heat, so Slack's estimate is left out."]}, "run_times": {"this_calculation": ["The learned potential PET-OMat, finite-difference Hessian to precondition DFT's relaxation, 4 runs (9 atoms): 10 to 12 s each on 4 vCPUs (AMD EPYC), summing to 46 s.", "VASP, r²SCAN relaxation in a fixed cell for the elastic constants, 2 runs (9 atoms, 1,296 k-points, 2 steps): 7.2 to 7.8 min each on 16 vCPUs (AMD EPYC).", "VASP, r²SCAN relaxation in a fixed cell for the elastic constants, 2 runs (9 atoms, 1,296 k-points, 4 steps): 17 to 23 min each on 32 vCPUs.", "Together these used 25 vCPU-hours."]}}